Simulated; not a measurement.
{"formula": "Cu2HgSiS4", "space_group": "I-42m", "property": "band gap under pressure", "method": {"name": "r²SCAN, from cells of slightly less and more volume with the shape and atoms relaxed, at 0 K", "program": "dft", "known_error": "In our tests of r²SCAN on nine mostly stiff crystals without moments, the gap's dE/d ln V was on average 1.0 eV from the measured one and its dE/dP 7 meV per GPa, though a soft crystal's error per GPa can be many times that."}, "notes": ["The slopes leave out spin–orbit coupling, which can change them.", "The remaining notes are on the crystal's structure and ground state.", "r²SCAN puts Cu's and Ag's filled d levels too high, so such a compound's gap is typically 0.6 to 1.1 eV too narrow, and can close."], "values": {"gap_slope_with_pressure_meV_per_GPa": 44.6, "gap_slope_with_log_volume_eV": -3.6, "least_direct_gap_slope_with_log_volume_eV": -3.6, "hydrostatic_bulk_modulus_GPa": 80.7}, "structure": {"cell": {"a": 5.467, "c": 10.276}, "sites": [["Cu", "4d", 0, 0.5, 0.25], ["Hg", "2a", 0, 0, 0], ["Si", "2b", 0, 0, 0.5], ["S", "8i", 0.2167, 0.2167, 0.3692]], "relaxed_in": "r²SCAN", "starting_structure": "a calculated one from the Alexandria database"}, "ground_state": {"method": "r²SCAN", "program": "dft", "energy_above_hull_meV_per_atom": 0, "band_gap_eV": 0.7, "band_gap_with_spin_orbit_eV": 0.66, "magnetic_order": "none"}, "notes_on_the_results": {"notes": ["With 2% less and more volume (steps of 0.02 in ln V), and the shape and atoms relaxed, the pressure changes by +1.69 and −1.53 GPa, which is a bulk modulus of 80.7 GPa. Each 1% of volume changes a by 0.30% and c by 0.40%.", "The r²SCAN gap changes by +72 meV when squeezed and by −72 meV when stretched, so dE/d ln V is −3.60 eV and dE/dP is 44.6 meV per GPa.", "The gap stays direct, so the least direct gap has nearly the same slope."]}, "run_times": {"this_property": ["r²SCAN relaxation in a fixed cell, 5 runs (8 atoms, 245 k-points): from 13 s (1 step) to 22 s (2 steps) on 4 vCPUs, summing to 91 s.", "r²SCAN single point with band energies, 3 runs (8 atoms, 147 k-points, bands at 40 k-points): 12 to 13 s each on 4 vCPUs (AMD EPYC), summing to 37 s.", "Together these used 8.5 vCPU-minutes."]}}